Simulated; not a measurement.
{"formula": "TaMnPt14", "space_group": "P4/mmm", "property": "altermagnetism and spin splitting", "method": {"name": "r²SCAN", "program": "dft", "known_error": "Its classing of a given order agreed with a second analysis for all 137 antiferromagnets in our tests, so it is as sure as the calculated order and structure."}, "notes": ["In the calculated order, spins are opposed in all of the Mn–Mn pairs at 5.56 Å and in none at 7.86 Å. The real crystal's pattern can be another.", "The values leave out spin–orbit coupling.", "The remaining notes are on the crystal's structure and ground state.", "r²SCAN can give a metal moments that are too large, or that the real one lacks, and can choose the wrong order."], "structure": {"cell": {"a": 5.557, "c": 7.924}, "sites": [["Ta", "1a", 0, 0, 0], ["Mn", "1c", 0.5, 0.5, 0], ["Pt", "1b", 0, 0, 0.5], ["Pt", "1d", 0.5, 0.5, 0.5], ["Pt", "2e", 0, 0.5, 0.5], ["Pt", "2f", 0, 0.5, 0], ["Pt", "8r", 0.2495, 0.2495, 0.2434]], "relaxed_in": "r²SCAN", "starting_structure": "a calculated one from the Alexandria database"}, "values": {"is_altermagnet": false, "largest_spin_moment_within_a_sphere_μB": 4.06}, "ground_state": {"method": "r²SCAN", "program": "dft", "energy_above_hull_meV_per_atom": 36, "magnetic_order": "antiferromagnetic"}, "notes_on_the_results": {"notes": ["It isn't an altermagnet, since a translation takes one spin's atoms to the other's, which makes the two spins' bands the same at every k-point. None of the orders that were searched is one."]}}